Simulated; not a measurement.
{"material": "amorphous As₂₈Ge₂₃Se₃₂S₁₇", "family": "selector and phase-change alloys", "design": {"base": "Se", "second": "Ge", "second_percent": 23, "third": "S", "third_percent": 17, "fourth": "As", "fourth_percent": 28}, "nominal_atomic_percent": {"As": 28.0, "Ge": 23.0, "S": 17.0, "Se": 32.0}, "method": "A learned potential (a NEP) cooled 6 melts of about 100 atoms (starting temperature 1200 K) at 0.7 K/ps, under 0.3 GPa, and another, PET-MAD, annealed them. r²SCAN+rVV10 then relaxed each glass's atoms and volume at 0 K. The melts were cooled under a load, which was chosen to bring six trial glasses near their measured densities. So fast a quench leaves more disorder than a real glass has, and the composition may really crystallise or unmix. VASP then calculated the cells in r²SCAN+rVV10 at one k-point, without spin. A cell counts as relaxed if no force is over 0.15 eV/Å. A learned potential proposes how the ions follow a strain or a field, and directions in which it slides are pinned. That can leave one cell's modulus a fifth too high. The moduli are Voigt's averages, an upper bound. Neighbours are counted within 0.4 Å of the sum of their covalent radii but not across four-membered rings, and their means are over the atoms. The mean bond length averages each kind of bond's median. The formation energy is from the elements' crystals and molecules, whose runs had their own cutoff and k-meshes, with no correction. The electrons' responses are plain r²SCAN's. The spectrum is of independent electrons on a finer mesh, with the empty bands raised by HSE06's shift. Tauc's line is fitted where α is 100,000 to 400,000 per cm. The index is at 1550 nm, from that spectrum alone. The index leaves out the defects' absorption, below the Tauc gap or under 0.25 eV in r²SCAN. A nearly gapless cell's index can be a fifth from the others'.", "check_against_measurements": {"summary": "Against measurements on chalcogenide films and glasses, this method's mean error, and its root-mean-square error in a change, were: density 3% low and 4% (32 cases, and 1 with no value); Young's modulus 14% low and 20% (32 cases); index 7% high and 11% (18 cases); dielectric constant κ 4% high and 24% (8 cases, and 2 with no value); Tauc gap 22% low and 29% (27 cases). Over amorphous materials of all sorts, they were 1% high and 2% for 50 bond lengths, and 1% high and 13% for 53 coordination numbers. Between like materials the Tauc gap did no better than predicting no change. There were too few cases to judge dielectric constant κ. No formation energy or thermal conductivity was compared.", "properties": {"density": {"bar": "met", "least_change_taken_as_resolved": "10%"}, "Young's modulus": {"bar": "missed, with an error in a change of 20%, against a bar of 13% and 44% for predicting no change", "least_change_taken_as_resolved": "22%"}, "refractive index": {"bar": "missed, with an error in a change of 11%, against a bar of 3.5% and 22% for predicting no change", "least_change_taken_as_resolved": "13%"}, "mean bond length": {"bar": "missed, with an error in a change of 2.7% among films, against a bar of 2% and 22% for predicting no change", "least_change_taken_as_resolved": "4%"}, "mean coordination number": {"bar": "missed, with an error in a change of 13% (15% among films), against a bar of 10% and 69% for predicting no change", "least_change_taken_as_resolved": "17%"}}, "failed": {"Tauc gap, between like materials": "an error in a change of 29%, against a bar of 9% and 24% for predicting no change"}}, "remarks": ["Tauc's line is fitted to the cells' mean r²SCAN spectrum of independent electrons, raised by that much, where α is 100,000 to 400,000 cm⁻¹."], "density_g_per_cm3": {"mean": 4.014, "standard_error": 0.055, "cells": 6}, "youngs_modulus_gpa": {"mean": 20.671, "standard_error": 1.816, "cells": 6}, "refractive_index": {"mean": 2.794, "standard_error": 0.036, "cells": 4}, "static_dielectric_constant": {"mean": 10.355, "standard_error": 0.612, "cells": 3}, "tauc_gap_ev": {"mean": 1.38, "standard_error": 0.046, "cells": 4}, "mean_coordination": {"mean": 2.723, "standard_error": 0.013, "cells": 6}, "mean_bond_length_angstrom": {"mean": 2.386, "standard_error": 0.001, "cells": 6}, "formation_energy_ev_per_atom": {"mean": -0.116, "standard_error": 0.005, "cells": 6}, "reuss_lower_bound_on_youngs_modulus_gpa": 18.85, "neighbours": {"As": {"As": {"number": 1.571, "median_distance_angstrom": 2.505}, "Ge": {"number": 0.482, "median_distance_angstrom": 2.478}, "S": {"number": 0.232, "median_distance_angstrom": 2.263}, "Se": {"number": 0.732, "median_distance_angstrom": 2.423}}, "Ge": {"As": {"number": 0.587, "median_distance_angstrom": 2.478}, "Ge": {"number": 0.116, "median_distance_angstrom": 2.527}, "S": {"number": 1.203, "median_distance_angstrom": 2.246}, "Se": {"number": 1.942, "median_distance_angstrom": 2.384}}, "S": {"As": {"number": 0.382, "median_distance_angstrom": 2.263}, "Ge": {"number": 1.627, "median_distance_angstrom": 2.246}}, "Se": {"As": {"number": 0.641, "median_distance_angstrom": 2.423}, "Ge": {"number": 1.396, "median_distance_angstrom": 2.384}}}, "spectrum": {"note": "Near and below the gap it includes the defect states that so fast a quench leaves.", "photon_energy_ev": [0.4, 0.9, 1.4, 1.9, 2.4, 2.9, 3.4, 3.9, 4.4], "epsilon_2": [0.0, 0.116, 0.651, 1.748, 3.627, 5.465, 6.919, 7.736, 8.339]}, "notes_on_the_results": {"remarks": ["Cell 1 gave no response to a field. Its Born charges missed their sum rule by over 0.1 e an atom, as a stalled run's can, and it is left out.", "HSE06's highest filled and lowest empty levels at Γ, which may be a defect's, lie 1.51, 0.81, 1.09, 1.28 eV apart in the cells. It puts the six levels on each side of the gap 0.47 eV further apart, on average, than r²SCAN does.", "The cells' own indices are 2.814, 2.821, 2.851, 2.687, and those cells' mean density is 4.051 g/cm³."]}, "run_times": ["melt and quench on a learned NEP in LAMMPS, and an anneal on PET-MAD-S 1.6, 6 runs (100 atoms): 725 to 844 s each on 4 vCPUs (Intel Xeon).", "r²SCAN+rVV10 relaxation in VASP, 6 runs (100 atoms): 315 to 1,589 s each on 16 vCPUs (AMD EPYC, Intel Xeon).", "r²SCAN response to a field in VASP, 4 runs (100 atoms): 1,253 to 3,720 s each on 16 vCPUs (AMD EPYC, Intel Xeon).", "r²SCAN+rVV10 elastic constants in VASP, 6 runs (100 atoms): 860 to 1,248 s each on 16 vCPUs (AMD EPYC, Intel Xeon).", "HSE06 levels in VASP, 4 runs (100 atoms): 137 to 263 s each on 16 vCPUs (AMD EPYC, Intel Xeon).", "r²SCAN optical spectrum in VASP, 4 runs (100 atoms): 447 to 887 s each on 16 vCPUs (AMD EPYC, Intel Xeon).", "r²SCAN+rVV10 force constants in VASP, 3 runs (100 atoms): 486 to 1,184 s each on 16 vCPUs (AMD EPYC)."]}